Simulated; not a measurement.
{"material": "amorphous SiO₂/largely crystalline HfO₂ with an oxide layer of 50% Mg and 50% Sm", "family": "dipole layers between amorphous silica and largely crystalline hafnia", "design": {"dopant": "Mg", "codopant": "Sm", "share": 50}, "added_cations_1e14_per_cm2": {"Mg": 3.63, "Sm": 3.63}, "method": "Learned potentials made this structure. NEP89 quenched the two films, and PET-MAD relaxed them, and then, with every mass set to 25 u, melted the middle of the stack at 5000 K, held it at 3200 K for 4.5 ps, cooled it to 1400 K in 9 ps and then to 100 K, and relaxed it. r²SCAN in our DFT code at 500 eV (PAW, Γ point, dipole correction) then relaxed it for up to 12 steps, towards 0.12 eV/Å. Atoms tagged 0 stayed where the potentials put them, and those tagged 2 moved as one body. The undoped stacks' and crystalline oxides' values were calculated beforehand in our DFT code, with the same PAW files. A threshold shift is the vacuum step of a blank, which is the same stack with a layer of HfO₂, less this stack's. The learned potential is poor for open 4f shells, so it melted Y in place of Sm, and only the DFT relaxation tells the two apart. There Sm is trivalent, with its 4f electrons held in the core, so their levels are left out of the gap.", "check_against_measurements": "This method missed its check: for six elements, differences between mean shifts were 0.32 V off, where 0.25 was allowed and predicting no change gives 0.44. That supports a large change's direction, and not its size. The other quantities are unchecked. No measured shift was compared for Sm.", "limits": "There is no silicon channel, gate metal or fixed charge, and the layer was put at the interface by hand. The potentials have no explicit long-range electrostatics. PET-MAD's energies favour large dipoles more than r²SCAN's do, so it probably exaggerates differences between layers. The slab's free faces can set its gap. The melt's height is fixed by an assumed volume for each oxide, which the added thickness mostly repeats.", "note": "This is one small glass. Its step scatters from glass to glass by 0.6 to 1.2 V, depending on the layer, so only the mean of many is a prediction. A state's shares are as our DFT code divides it among the atoms, and another division would give other shares.", "caution": "Some of these results are doubtful; see the notes after them.", "zero_of_the_shifts": "The blank only adds HfO₂ to HfO₂, which should shift nothing, yet its vacuum step lies 0.26 ± 0.05 V from that of the stack with no layer, for an unknown cause. So the zero of these shifts is unsure by about that much, and those from the blank were mostly more negative than the measured ones.", "threshold_shift_of_all_cells_V": {"mean": -0.436, "standard_error": 0.072, "cells": 128, "mean_from_the_stack_with_no_layer": -0.172}, "r2SCAN": {"vacuum_step_hafnia_less_silica_eV": -1.637, "slab_gap_eV": 3.988, "highest_filled_state_shares": {"Si": 0.04, "O": 0.94, "Hf": 0.0, "Sm": 0.0, "Mg": 0.02}, "lowest_empty_state_shares": {"Si": 0.0, "O": 0.49, "Hf": 0.46, "Sm": 0.02, "Mg": 0.03}, "threshold_shift_V": 0.244, "largest_force_left_eV_per_angstrom": 0.871, "dopants": {"Mg": {"effective_coordination_number": 4.13, "oxygen_bond_angstrom": 2.011, "share_of_its_oxygens_on_Si": 0.56, "share_of_its_oxygens_on_Hf": 0.62}, "Sm": {"effective_coordination_number": 5.56, "oxygen_bond_angstrom": 2.324, "share_of_its_oxygens_on_Si": 0.55, "share_of_its_oxygens_on_Hf": 0.45}}, "Si_O_Si_bridges": 41, "oxygens_on_one_Si": 14, "O_O_bonds": 0}, "structure_from_the_learned_potentials": {"cell_angstrom": [10.5, 10.5, 29.0], "elements": "Si O O O O O O O O O Si Si O Si O O O O O Si O O Si Si Si O O Si O O O O O Si Si Si Si O O O Si O Si O O Si O Si O O O O O O O Si Si O O Si O Si Si O O Si O O O O O Si Hf Hf O Hf Hf O O O Hf O Hf O O O O O O O O O O O Hf Hf O O O O O O O O O O O Hf O O O Hf O Hf Hf O Hf O O Hf O Hf Hf O O Hf O O Hf O O Hf Hf O Hf O O O Hf O Hf O O Hf Sm Sm Sm O O O O O Sm O Mg O O O Mg O Mg Mg", "tags": "010010000000111110100001100110100011110101010110101010110010011000011110111212122212222222211122112221121221121212111212122211122111212111121221111111111111111111", "positions_angstrom": [[1.001, 0.464, 6.413], [0.578, 9.52, 10.452], [0.733, 9.462, 5.786], [10.414, 1.648, 6.072], [6.457, 1.476, 12.392], [9.079, 9.995, 8.75], [3.467, 5.588, 7.625], [7.79, 6.24, 5.425], [2.524, 7.428, 5.8], [0.857, 7.606, 7.738], [3.625, 1.691, 6.877], [9.263, 5.832, 6.008], [10.465, 1.488, 10.046], [3.848, 10.13, 12.172], [9.079, 1.96, 12.786], [0.143, 7.846, 12.472], [9.848, 4.794, 11.861], [1.061, 4.887, 7.974], [0.581, 7.681, 15.084], [0.24, 6.236, 8.368], [2.949, 3.075, 7.363], [9.174, 3.035, 8.104], [0.988, 7.881, 6.135], [9.118, 5.615, 10.706], [4.347, 3.632, 10.594], [4.939, 6.402, 5.477], [7.831, 2.153, 6.047], [0.863, 9.237, 12.013], [10.327, 6.393, 9.926], [4.55, 7.909, 7.557], [4.399, 10.331, 10.648], [6.599, 3.22, 8.104], [0.977, 0.293, 8.019], [2.572, 4.368, 8.238], [7.634, 2.472, 12.02], [10.498, 0.102, 9.304], [1.558, 6.344, 15.143], [7.53, 9.236, 10.658], [10.41, 6.859, 5.415], [4.946, 9.348, 13.127], [3.802, 6.824, 6.592], [7.818, 2.468, 10.413], [9.294, 2.764, 6.481], [7.818, 6.516, 11.259], [5.089, 1.95, 6.209], [6.188, 6.148, 11.066], [3.059, 4.181, 9.767], [7.906, 3.385, 9.082], [0.213, 10.395, 12.993], [3.947, 0.714, 8.11], [3.311, 3.138, 14.553], [9.305, 6.053, 7.632], [7.635, 3.927, 12.749], [6.349, 5.993, 7.587], [5.587, 4.682, 10.734], [2.774, 2.679, 13.108], [7.565, 9.588, 9.081], [6.233, 4.165, 5.65], [3.063, 6.554, 14.579], [6.339, 5.727, 5.98], [6.504, 0.295, 8.855], [4.985, 0.737, 9.384], [10.158, 7.089, 13.825], [2.498, 0.951, 5.965], [7.126, 8.416, 8.062], [6.422, 2.822, 6.518], [9.533, 4.225, 5.755], [8.191, 4.844, 9.638], [5.639, 7.117, 9.886], [4.891, 2.258, 9.978], [0.503, 5.599, 14.034], [5.906, 7.376, 8.292], [1.998, 5.112, 18.443], [9.315, 0.585, 14.54], [1.145, 6.802, 18.938], [8.836, 7.101, 23.156], [5.208, 4.04, 19.077], [1.832, 8.355, 21.572], [6.44, 4.508, 17.436], [1.835, 0.38, 21.766], [3.585, 9.767, 22.056], [5.335, 8.355, 21.574], [8.606, 10.327, 18.534], [0.088, 5.951, 23.58], [3.585, 3.144, 23.527], [8.835, 5.628, 21.77], [0.085, 8.391, 23.528], [5.333, 3.104, 21.57], [7.081, 3.143, 23.526], [7.084, 8.393, 23.531], [3.586, 0.704, 23.58], [9.93, 9.064, 19.355], [4.8, 0.975, 16.015], [9.222, 3.382, 17.464], [3.585, 4.516, 22.055], [0.085, 9.766, 22.058], [9.756, 1.481, 19.076], [8.58, 6.939, 13.846], [0.086, 3.143, 23.525], [7.084, 0.704, 23.585], [1.835, 3.106, 21.57], [7.078, 9.788, 19.89], [9.579, 0.229, 16.581], [3.586, 5.953, 23.583], [7.569, 8.707, 17.439], [8.834, 8.355, 21.574], [5.337, 0.38, 21.766], [5.42, 8.791, 19.398], [1.222, 2.855, 12.823], [5.334, 5.63, 21.767], [1.44, 3.19, 18.311], [7.084, 9.766, 22.06], [4.981, 9.36, 17.51], [1.836, 7.1, 23.154], [7.547, 3.147, 16.341], [1.969, 0.742, 17.382], [6.97, 6.733, 17.365], [8.834, 0.379, 21.771], [3.819, 9.949, 19.749], [5.336, 1.851, 23.154], [7.132, 4.111, 19.912], [8.835, 1.851, 23.155], [5.334, 7.101, 23.156], [7.083, 5.954, 23.58], [3.384, 4.437, 19.987], [3.865, 0.552, 17.761], [5.773, 6.646, 12.585], [0.086, 0.704, 23.581], [1.836, 1.853, 23.154], [10.397, 4.691, 19.944], [5.733, 6.872, 18.854], [8.988, 3.4, 19.44], [7.084, 4.517, 22.055], [7.958, 9.65, 14.31], [0.086, 4.516, 22.055], [5.998, 3.83, 14.966], [5.916, 6.658, 15.465], [4.329, 2.24, 18.799], [9.883, 7.118, 19.657], [1.838, 5.631, 21.764], [9.759, 3.829, 13.64], [3.581, 8.394, 23.526], [8.834, 3.105, 21.572], [0.309, 1.869, 17.172], [7.283, 8.547, 12.567], [6.62, 10.211, 16.138], [5.332, 1.978, 14.131], [3.918, 4.999, 17.741], [7.278, 1.265, 17.654], [8.578, 4.436, 15.12], [8.663, 6.368, 18.362], [1.695, 5.431, 16.436], [4.27, 4.904, 15.673], [3.804, 3.468, 12.113], [0.231, 1.542, 11.832], [2.492, 9.203, 12.222], [3.392, 1.093, 12.885], [10.39, 2.308, 15.175], [7.11, 5.416, 14.08], [7.524, 1.576, 15.033], [2.536, 2.525, 19.813], [4.608, 7.534, 13.944]]}, "structure_after_r2SCAN": {"cell_angstrom": [10.5, 10.5, 29.0], "elements": "Si O O O O O O O O O Si Si O Si O O O O O Si O O Si Si Si O O Si O O O O O Si Si Si Si O O O Si O Si O O Si O Si O O O O O O O Si Si O O Si O Si Si O O Si O O O O O Si Hf Hf O Hf Hf O O O Hf O Hf O O O O O O O O O O O Hf Hf O O O O O O O O O O O Hf O O O Hf O Hf Hf O Hf O O Hf O Hf Hf O O Hf O O Hf O O Hf Hf O Hf O O O Hf O Hf O O Hf Sm Sm Sm O O O O O Sm O Mg O O O Mg O Mg Mg", "tags": "010010000000111110100001100110100011110101010110101010110010011000011110111212122212222222211122112221121221121212111212122211122111212111121221111111111111111111", "positions_angstrom": [[1.001, 0.464, 6.413], [0.588, 9.574, 10.428], [0.733, 9.462, 5.786], [10.414, 1.648, 6.072], [6.864, 0.986, 12.386], [9.079, 9.995, 8.75], [3.467, 5.588, 7.625], [7.79, 6.24, 5.425], [2.524, 7.428, 5.8], [0.857, 7.606, 7.738], [3.625, 1.691, 6.877], [9.263, 5.832, 6.008], [10.445, 1.533, 9.991], [3.818, 10.203, 12.171], [9.196, 2.231, 12.772], [0.056, 8.032, 12.485], [9.559, 4.841, 11.972], [1.061, 4.887, 7.974], [0.446, 7.88, 15.112], [0.24, 6.236, 8.368], [2.949, 3.075, 7.363], [9.174, 3.035, 8.104], [0.988, 7.881, 6.135], [9.025, 5.654, 10.706], [4.382, 3.669, 10.533], [4.939, 6.402, 5.477], [7.831, 2.153, 6.047], [0.846, 9.372, 12.001], [10.307, 6.342, 9.944], [4.55, 7.909, 7.557], [4.404, 10.356, 10.656], [6.599, 3.22, 8.104], [0.977, 0.293, 8.019], [2.572, 4.368, 8.238], [7.702, 2.326, 11.955], [10.48, 0.131, 9.286], [1.512, 6.617, 15.151], [7.592, 9.205, 10.62], [10.41, 6.859, 5.415], [4.909, 9.475, 13.168], [3.802, 6.824, 6.592], [7.878, 2.39, 10.354], [9.294, 2.764, 6.481], [7.728, 6.531, 11.252], [5.089, 1.95, 6.209], [6.098, 6.238, 11.05], [3.022, 4.133, 9.772], [7.906, 3.385, 9.082], [0.27, 10.596, 12.933], [3.947, 0.714, 8.11], [3.297, 3.293, 14.487], [9.305, 6.053, 7.632], [6.967, 3.63, 12.594], [6.349, 5.993, 7.587], [5.52, 4.806, 10.561], [2.834, 2.765, 13.058], [7.565, 9.588, 9.081], [6.233, 4.165, 5.65], [2.999, 6.853, 14.587], [6.339, 5.727, 5.98], [6.504, 0.295, 8.855], [4.993, 0.743, 9.376], [10.063, 7.277, 13.828], [2.498, 0.951, 5.965], [7.126, 8.416, 8.062], [6.422, 2.822, 6.518], [9.533, 4.225, 5.755], [8.16, 4.842, 9.631], [5.59, 7.237, 9.883], [4.942, 2.268, 9.985], [0.538, 5.847, 13.979], [5.906, 7.376, 8.292], [1.978, 5.524, 18.446], [9.416, 0.809, 14.541], [1.182, 7.292, 18.737], [8.907, 7.562, 23.044], [5.249, 4.544, 19.038], [1.903, 8.817, 21.46], [6.434, 4.867, 17.358], [1.906, 0.842, 21.654], [3.656, 10.229, 21.944], [5.406, 8.817, 21.462], [8.6, 10.766, 18.471], [0.159, 6.413, 23.468], [3.656, 3.606, 23.415], [8.906, 6.09, 21.658], [0.156, 8.852, 23.416], [5.404, 3.566, 21.458], [7.152, 3.605, 23.414], [7.155, 8.855, 23.419], [3.657, 1.166, 23.468], [9.956, 9.498, 19.228], [4.894, 1.422, 15.91], [9.209, 3.731, 17.335], [3.656, 4.978, 21.943], [0.156, 10.227, 21.946], [9.73, 1.913, 19.025], [8.504, 7.032, 13.831], [0.156, 3.604, 23.413], [7.155, 1.165, 23.473], [1.906, 3.567, 21.458], [7.103, 10.26, 19.821], [9.652, 0.555, 16.591], [3.657, 6.415, 23.471], [7.429, 9.032, 17.535], [8.905, 8.817, 21.462], [5.408, 0.841, 21.654], [5.513, 9.178, 19.244], [1.325, 3.046, 12.66], [5.405, 6.092, 21.655], [1.412, 3.58, 18.313], [7.155, 10.228, 21.948], [4.898, 9.701, 17.39], [1.907, 7.562, 23.042], [7.502, 3.342, 16.316], [2.064, 1.184, 17.371], [6.951, 7.02, 17.309], [8.905, 0.841, 21.659], [3.96, 10.403, 19.66], [5.406, 2.313, 23.042], [7.223, 4.571, 19.803], [8.906, 2.313, 23.043], [5.405, 7.563, 23.044], [7.154, 6.416, 23.468], [3.402, 4.854, 19.923], [3.979, 1.002, 17.651], [5.678, 6.671, 12.579], [0.156, 1.165, 23.469], [1.907, 2.314, 23.042], [10.501, 5.195, 19.819], [5.755, 7.179, 18.843], [9.073, 3.891, 19.322], [7.154, 4.978, 21.943], [8.24, 9.759, 14.376], [0.157, 4.978, 21.943], [6.044, 4.106, 15.001], [5.903, 7.054, 15.466], [4.401, 2.73, 18.676], [9.939, 7.56, 19.511], [1.909, 6.092, 21.652], [10.08, 3.957, 13.714], [3.652, 8.856, 23.414], [8.905, 3.567, 21.46], [0.38, 2.202, 17.161], [7.212, 8.83, 12.612], [6.57, 10.385, 15.941], [5.552, 2.305, 13.795], [3.896, 5.494, 17.737], [7.273, 1.602, 17.508], [8.602, 4.449, 14.869], [8.723, 6.739, 18.241], [1.624, 5.656, 16.408], [4.214, 5.105, 15.663], [3.954, 3.488, 12.095], [0.287, 1.713, 11.752], [2.473, 9.278, 12.215], [3.385, 1.172, 12.837], [10.637, 2.519, 15.14], [7.143, 5.424, 13.838], [7.653, 1.786, 14.946], [2.624, 2.917, 19.722], [4.621, 7.677, 13.964]]}, "notes_on_the_results": {"known_limit": "Where our DFT code holds a lanthanide's 4f shell in the core, it uses pslibrary's PAW files with an added f projector. That projector was set by agreement with VASP, so a repeat in VASP isn't wholly independent. "}, "run_times": ["melt and quench of 2 cells with the learned potential PET-MAD, 64 runs (162 atoms): 2,073 to 5,385 s each on 4 vCPUs (AMD EPYC, Intel Xeon).", "r²SCAN relaxation in our DFT code, 128 runs (162 atoms): 126 to 837 s each on 16 vCPUs (AMD EPYC, Intel Xeon).", "HSE06 single point in our DFT code, 4 runs (162 atoms): 454 to 574 s each on 16 vCPUs (AMD EPYC)."]}